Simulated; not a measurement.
{"formula": "Cu6Zn3Sn3Se4S8", "space_group": "Cm", "property": "point defect", "of": {"defect": "Zn vacancy", "site": ["Zn", "2a", 0.507, 0, 0.5133]}, "method": {"name": "DD-RSH-CAM supercell at one k-point, with the atoms held where r²SCAN left them after a search in PBEsol, and corrected for its size", "program": "VASP 6.6.1, with our DFT code for the band gap and the permittivities, and pydefect 0.10.1 for the correction"}, "notes": ["Charges from +2 to −2 were calculated, in a supercell of 96 atoms whose images lie 11.0 Å apart. There, at one mean-value k-point, away from Γ, VASP relaxed 17 defect structures with PBEsol, and then, with r²SCAN, the best at each charge that the defect held. A relaxation stops, often at its first step in the second functional, once it is predicted to gain under 4 meV more in the first or 8 meV in the second, and that gain is counted. One that runs out of steps may have up to 50 meV left. The size correction (after Kumagai and Oba) uses a static permittivity of 10.9 to 12.0 by axis, from our DFT code's perturbation theory with r²SCAN. That functional gives this crystal a direct gap of only 0.19 eV, so the permittivity is a rough one, from a coarse k-mesh that avoids the points of high symmetry. Of three sites it is on the one that is lowest at a charge of −2, by 0.01 and 0.06 eV in PBEsol. Its other charges were started only there, and on another site its levels may differ.", "At a charge of 0 or above, the vacancy's holes can bond the anions around it in many ways. So further starting structures brought those anions together, or moved one towards the empty site. The most promising new structures, if any, were also relaxed in r²SCAN, and count where it finds them clearly lower. A still lower one isn't ruled out.", "The remaining notes are on the crystal's structure and ground state.", "r²SCAN puts Cu's and Ag's filled d levels too high, so such a compound's gap is typically 0.6 to 1.1 eV too narrow, and can close."], "caution": "Some of these results are doubtful; see the notes after them.", "structure": {"cell": {"a": 7.799, "b": 7.742, "c": 17.033, "beta": 103.3}, "sites": [["Cu", "4b", 0, 0.2345, 0], ["Cu", "4b", 0.1628, 0.2498, 0.3289], ["Cu", "4b", 0.3354, 0.2361, 0.6698], ["Zn", "2a", 0.1785, 0, 0.8422], ["Zn", "2a", 0.507, 0, 0.5133], ["Zn", "2a", 0.8412, 0, 0.1723], ["Sn", "2a", 0.0023, 0, 0.5086], ["Sn", "2a", 0.3323, 0, 0.1702], ["Sn", "2a", 0.6662, 0, 0.8401], ["Se", "2a", 0.2189, 0, 0.4168], ["Se", "2a", 0.5495, 0, 0.0791], ["Se", "2a", 0.695, 0, 0.4161], ["Se", "2a", 0.8852, 0, 0.7499], ["S", "2a", 0.0335, 0, 0.084], ["S", "2a", 0.3686, 0, 0.7529], ["S", "4b", 0.0493, 0.2551, 0.5973], ["S", "4b", 0.2141, 0.2437, 0.9275], ["S", "4b", 0.3772, 0.2565, 0.2578]], "relaxed_in": "r²SCAN", "starting_structure": "a calculated one from the Materials Project"}, "values": {"host_band_gap_eV": 1.23}, "ground_state": {"method": "r²SCAN", "program": "our DFT code", "energy_above_hull_meV_per_atom": 18, "magnetic_order": "none"}, "notes_on_the_results": {"notes": ["Those differ slightly, which adds to the error of any difference between the runs, and can by itself fail a check.", "VASP then ran DD-RSH-CAM on three of the defect's structures and on the perfect cell, with the atoms held. Those are the states that were stable in r²SCAN or might become so, and the hybrid hasn't tested any other charge. The valence-band top is the perfect cell's highest level, moved by r²SCAN's step from its k-point to the true top, and the gap of 1.2 eV is DD-RSH-CAM's by our DFT code. These values leave out spin–orbit coupling, which hardly changes the ground state's gap. DD-RSH-CAM's share of exact exchange falls from 100% at short range to 9% at long range, which is the inverse of the crystal's electronic permittivity, and is half way between at 0.4 Å. In our tests DD-RSH-CAM gives Cu₂O its measured gap, but makes those of CuCl, CuBr and CuI 0.5 to 0.8 eV too wide.", "A carrier is widely spread in the hybrid. In so small a cell its exchange with itself and the size correction then make its level too deep, so that isn't settled. In our tests such acceptors came out 0.15 to 0.35 eV deeper than measured.", "As the Fermi level rises through the gap, the defect's charge goes from 0 to −1, then −2. (0/−1) isn't settled, and came out 0.24 eV above the valence-band top and 0.98 eV below the conduction-band bottom. (−1/−2) isn't settled, and came out 0.62 eV above the valence-band top and 0.61 eV below the conduction-band bottom. No positive state was found to be stable in the gap.", "Counting from the valence-band top, the study from r²SCAN's energies, in HSE06's gap of 0.9 eV, has (0/−1) not settled; (−1/−2) at 0.26 eV. That puts (−1/−2) 0.67 eV below HSE06's conduction-band bottom.", "At a charge of −2, its 2 nearest S (at first 2.35 Å away) move about 0.05 Å inwards, and its 2 nearest Se (at first 2.46 Å away) move about 0.15 Å inwards. At a charge of −1, with one unpaired electron, its 2 nearest S (at first 2.35 Å away) move about 0.05 Å inwards, and its 2 nearest Se (at first 2.46 Å away) move about 0.15 Å inwards. At a charge of 0, its 2 nearest S (at first 2.35 Å away) move about 0.05 Å inwards, and its 2 nearest Se (at first 2.46 Å away) move about 0.15 Å inwards.", "At a charge of 0 and −1 a carrier has a wide orbital, which in so small a cell gains up to 0.13 eV too much by exchange with itself, so it may be bound that much less.", "The remaining notes are on the crystal's structure and ground state.", "The ground state's band edges weren't searched for again with spin–orbit coupling, so its gap with that may be too wide."], "on_the_method": {"known_error": "This sort of defect wasn't checked systematically, but donors' levels deeper than 0.1 eV were 0.4 eV from measured ones on average, and anion vacancies' 0.2 eV."}}, "run_times": {"this_property": ["Our DFT code, r²SCAN DFPT permittivity and Born charges with their ground state (24 atoms, 80 k-points, further k-points of its own for the field's response): 6.5 min on 16 vCPUs (AMD EPYC).", "Our DFT code, RPA@r²SCAN dielectric matrix at one q-point with its ground state (24 atoms, 2 k-points, 2,088 empty bands, 100 eV screening cutoff): 1.9 min on 16 vCPUs (AMD EPYC).", "Our DFT code, DD-RSH-CAM single point (24 atoms, 48 k-points): 12 min on 32 vCPUs (AMD EPYC).", "Our DFT code, DD-RSH-CAM's screened stand-in single point with band energies (24 atoms, 48 k-points, bands at 1 k-point): 10 min on 32 vCPUs (AMD EPYC).", "Our DFT code, r²SCAN single point (24 atoms, 24 k-points): 33 s on 4 vCPUs (AMD EPYC).", "Our DFT code, HSE06 single point with band energies, 2 runs (24 atoms, 48 k-points): 6.8 min (bands at 1 k-point) and 8.6 min (bands at 5 k-points) on 32 vCPUs (AMD EPYC).", "Our DFT code, HSE06 single point (24 atoms, 48 k-points): 6.0 min on 32 vCPUs (AMD EPYC).", "Our DFT code, r²SCAN single point with band energies (24 atoms, 48 k-points, bands at 4 k-points): 16 s on 16 vCPUs (AMD EPYC).", "Our DFT code, r²SCAN DFPT permittivity and Born charges with their ground state (24 atoms, 18 k-points): 13 min on 16 vCPUs (AMD EPYC).", "Our DFT code, r²SCAN DFPT Γ-point phonons with their ground state (24 atoms, 18 k-points): 2.9 h on 16 vCPUs (AMD EPYC).", "pydefect, finite-size charge corrections, 12 runs: 2 to 4 s each on 4 vCPUs, summing to 34 s.", "Its runs, timed or not, include those on the perfect crystal, and the semilocal search for the defect's structures."]}}